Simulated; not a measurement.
{"step": "Al(CH3CH(CH2)CH3)2(Me-amd)* → Al(CH3CH(CH2)CH3)(Me-amd)* + CH3CH(CH2)CH3*", "abbreviations": {"CH3CH(CH2)CH3": "isobutyl, C4H9", "Me-amd": "N,N'-dimethylacetamidinate, C4H9N2"}, "face": "Al₃Sc(111)", "about": "Part of a network of reactions for the thermal atomic layer deposition of Al3Sc on itself. The slab was cut from the crystal at rev-vdW-DF2's lattice (a = 4.094 Å), and is 7.3 Å thick, with its lowest 50% of atoms held and Al and Sc outermost. In rev-vdW-DF2 it had the lowest surface energy of 9 endings of 5 low-index faces that aren't polar, each in its smallest cell, at chemical potentials midway between those of the film's equilibria with its two neighbouring solids. In rev-vdW-DF2's tests of this slab with Cl, CO and an adatom, a finer k-mesh than the energies' moved an energy of adsorption by up to 0.03 eV (2.3%), a wider cell (where the site was the same) by 0.04 eV (2.8%), and more held layers by 0.11 eV (7.6%), where the percentages are of those energies' mean size.", "method": "Plane-wave PAW DFT in our DFT code. rev-vdW-DF2 made the structures and vibrations, from starts that learned potentials proposed, and r²SCAN+rVV10, optB88-vdW and RPBE are single points on those structures. optB88-vdW is close kin to rev-vdW-DF2, so their agreement shows little, and RPBE has no dispersion, so it binds large fragments too weakly. A star marks what is adsorbed. Each fragment is alone in its cell on a clean face, where a film that grows is crowded and rough. Energies are electronic, with no zero-point energy unless they say so. The slab is Al84Sc28, with its lowest 56 atoms held, in a cell of 2.03 nm² by 25 Å, with a dipole correction. Its k-mesh is 2×2 shifted for structures and 2×2 shifted for energies, which are extrapolated from a Gaussian smearing of 0.2 eV. Each energy had a search for lower electronic states. rev-vdW-DF2's also tested for a magnet, and the other methods have spin only where it found one. Wavenumbers are with the slab held still, so by the reduced mass the stretch of a bond to one of its atoms is too low, by up to about half where that atom is much the lighter. Reactants and products are each at their lowest found, and apart, from runs that aren't among those timed here. Free molecules and solids were relaxed in rev-vdW-DF2 too, in cells and meshes of their own, and each method has one cutoff for them and the slab. Atoms count as bonded within 1.22 times the sum of their covalent radii plus 0.1 Å, and hollows of different stacking aren't told apart.", "search": "The learned potential PET-MAD began 18 scans and 40 guesses with the bonds half made, and refined the lowest, which it also tried at 24 other places. Another learned potential climbed from 32 copies of the lowest tops. DFT tried 4 of the lowest paths, and a lower one may exist. Moves between sites and conformers are taken to be faster than the step. One calculator jumped between all these structures, which is the likely cause of any warning on its trajectory's energy.", "known_errors": ["Against 15 barriers of small molecules on Ru, Rh, Ir and NiAl, derived from measurements (three are those of functionals that match molecular beams, one of them RPBE), the mean absolute error was 0.41 eV (46% of the mean size) in rev-vdW-DF2, 0.50 (55%) in r²SCAN+rVV10, 0.35 (39%) in optB88-vdW and 0.16 (18%) in RPBE. On average rev-vdW-DF2 put the 7 from the gas 0.56 eV (77%) too low, the 5 splittings on the surface 0.29 eV (31%) too low and the 3 recombinations 0.28 eV (22%) too high. In rev-vdW-DF2, 29 differences between them of over 0.2 eV (0.87 on average) were 58% off, and 86% had the right sign. So rev-vdW-DF2 missed our pass mark (0.2 eV and 25%, with differences under 50% off and 85% right in sign). RPBE met it. Trends between faces are barely tested. No measured case had a halogen, a precursor or a large ligand, or was on Mo or a silicide.", "In all 26 whole reactions that were checked against tabulated enthalpies (of metal halides, carbonyls and RuO₄), all four methods put the way from the gaseous precursor to the film too far uphill, by a mean 1.6 to 1.9 eV a molecule (47% to 57% of the mean size). Their spread doesn't show this error, and how it's shared among the steps is unknown.", "A random 162 steps were searched again on PET-MAD alone, about three times as hard and from another seed. In rev-vdW-DF2 its top was over 0.1 eV lower (about 14% of a typical barrier) in 24, and that much higher in 11. Only 10 of the lower ones were converged saddles that lead to the products, and those were at most 0.5 eV lower.", "As a test of the program alone, VASP made r²SCAN+rVV10 single points on the same structures for 1099 steps of smaller fragments without spin. Its barriers differed from our DFT code's by a mean 0.004 eV (0.6% of their mean size), and by at most 0.03."], "outcome": "The top is a saddle that was converged on DFT's forces, with a negative curvature along its mode. DFT relaxations from its two sides gave the structures before and after it. Those could stop at 0.05 eV/Å, so either may be a shelf and no true minimum.", "top_above_the_reactants_eV": {"r²SCAN+rVV10": 0.84, "optB88-vdW": 0.8, "RPBE": 0.84}, "top_above_the_free_molecule_eV": {"r²SCAN+rVV10": -0.89, "optB88-vdW": -1.02, "RPBE": 1.48, "signs": "differ, but only by RPBE's"}, "reaction_energy_eV": {"rev-vdW-DF2": -0.23, "r²SCAN+rVV10": -0.28, "optB88-vdW": -0.14, "RPBE": -0.6, "range": "0.46 eV, 147% of their mean size (0.14 eV without RPBE)", "signs": "agree"}, "rates": {"about": "By transition-state theory, at kT/h over the highest in free energy of the top and the two sides, with no tunnelling, diffusion or count of equivalent paths. Where two fragments meet, a constant is per site, and is to be multiplied by both coverages. The adsorbate's atoms vibrate harmonically on a rigid slab, with imaginary modes and those under 50 cm⁻¹ raised to that, which understates the entropy of what is loosely bound.", "°C": [200, 300, 400], "forward": {"rev-vdW-DF2_zero_point_change_to_the_top_eV": -0.02, "rev-vdW-DF2_prefactor_over_the_top_at_300_°C_per_s": "3.1e+12", "log10_rate_constant_per_s": {"rev-vdW-DF2": [4.3, 5.7, 6.7], "r²SCAN+rVV10": [3.7, 5.3, 6.3], "optB88-vdW": [4.1, 5.6, 6.7], "RPBE": [3.7, 5.2, 6.3], "range": [0.6, 0.5, 0.4], "range_without_RPBE": [0.6, 0.4, 0.4]}}, "backward": {"rev-vdW-DF2_zero_point_change_to_the_top_eV": 0.02, "rev-vdW-DF2_prefactor_over_the_top_at_300_°C_per_s": "4.7e+10", "log10_rate_constant_per_s": {"rev-vdW-DF2": [-0.3, 1.6, 2.9], "r²SCAN+rVV10": [-1.5, 0.6, 2.1], "optB88-vdW": [0.5, 2.2, 3.4], "RPBE": [-5.0, -2.3, -0.4], "range": [5.5, 4.5, 3.8], "range_without_RPBE": [2.0, 1.6, 1.3]}}, "from_the_gas": {"about": "Of an ideal gas that is trapped at every collision, and then either leaves or takes this step, on 15 sites a nm².", "collisions_per_site_and_s_at_10_Pa": [5400.0, 4900.0, 4500.0], "log10_chance_per_collision": {"rev-vdW-DF2": [-0.1, -0.8, -1.9], "r²SCAN+rVV10": [-0.1, -1.1, -2.1], "optB88-vdW": [0.0, -0.3, -1.2], "RPBE": [-24.7, -21.9, -19.8], "range": [24.7, 21.6, 18.6], "range_without_RPBE": [0.1, 0.8, 0.9]}}}, "in_rev-vdW-DF2": {"apart": {"Al(CH3CH(CH2)CH3)2(Me-amd)*": "Al to 2 Al and 1 Sc; N to 1 Sc; N to 1 Al", "Al(CH3CH(CH2)CH3)(Me-amd)*": "Al to 2 Al and 1 Sc; N to 1 Sc", "CH3CH(CH2)CH3*": "C to 1 Al and 1 Sc; C to 1 Sc; H to 1 Sc"}, "along_the_path": {"before": {"eV_against_the_top_on_the_structures_mesh": -0.57, "parting_Al1–C2_Å": 2.04, "bonded": "Al to 2 Al and 1 Sc; N to 1 Al; N to 1 Sc"}, "top": {"eV_against_the_top_on_the_structures_mesh": 0.0, "parting_Al1–C2_Å": 2.89, "bonded": "Al to 2 Al and 1 Sc; C to 1 Al; H to 1 Sc; N to 1 Al; N to 1 Sc"}, "after": {"eV_against_the_top_on_the_structures_mesh": -0.21, "parting_Al1–C2_Å": 3.86, "bonded": "Al to 2 Al and 1 Sc; C to 1 Al; H to 1 Sc; N to 1 Sc"}}, "at_the_top": {"bonds_to_the_slab_Å": {"Al1–Al(s)": [2.55, 3.05], "Al1–Sc(s)": [2.98], "C2–Al(s)": [2.13], "H13–Sc(s)": [2.25], "N32–Al(s)": [2.07], "N38–Sc(s)": [2.57]}, "own_bonds_Å": {"C2–C5": 1.54, "C5–C7": 1.53, "C5–C11": 1.53, "Al1–C15": 2.0, "C15–C18": 1.54, "C18–C20": 1.53, "C18–C24": 1.53, "C28–N32": 1.47, "N32–C33": 1.34, "C33–C34": 1.5, "Al1–N38": 1.97, "C33–N38": 1.36, "N38–C39": 1.47}, "bader_charge_e": -1.4, "bader_charges_e": {"Al1": 1.13, "C2": -0.61, "C5": 0.09, "C7": 0.02, "C11": -0.03, "C15": -0.64, "C18": 0.08, "C20": 0.03, "C24": -0.01, "C28": 0.31, "N32": -1.36, "C33": 0.94, "C34": 0.01, "N38": -1.38, "C39": 0.31}, "work_function_eV": {"clean": 4.43, "with_it": 3.52}, "d_band_centre_of_the_bonded_atoms_when_clean_eV": 1.96, "largest_move_of_a_slab_atom_Å": 0.59, "wavenumbers_cm-1": "93i 46 54 66 67 79 86 91 94 105 119 139 144 149 157 163 175 195 216 242 244 249 257 271 300 306 310 318 327 343 372 382 384 404 414 419 491 515 531 561 587 624 650 778 794 800 881 898 929 931 935 938 942 990 994 1000 1011 1018 1041 1080 1089 1103 1125 1131 1140 1141 1148 1171 1178 1181 1278 1295 1300 1303 1309 1321 1328 1350 1352 1355 1363 1366 1386 1402 1403 1411 1419 1421 1431 1431 1432 1437 1438 1443 1447 1452 1458 1484 1484 2758 2812 2817 2843 2861 2881 2895 2898 2902 2915 2919 2930 2937 2944 2954 2962 2970 2977 2979 2981 2986 2987 2993 3006 3024 3035 3062", "structure_Å": "Al1 0.00 0.00 2.15; C2 -0.56 2.78 2.70; H3 -0.15 1.96 3.34; H4 0.26 3.53 2.72; C5 -1.78 3.36 3.45; H6 -1.39 3.76 4.41; C7 -2.84 2.32 3.79; H8 -3.18 1.80 2.88; H9 -2.47 1.56 4.50; H10 -3.72 2.80 4.25; C11 -2.44 4.52 2.72; H12 -1.71 5.21 2.27; H13 -3.15 4.12 1.97; H14 -3.08 5.12 3.40; C15 -0.83 -0.76 3.80; H16 0.01 -1.16 4.39; H17 -1.29 0.02 4.44; C18 -1.86 -1.88 3.55; H19 -1.47 -2.55 2.76; C20 -2.09 -2.74 4.80; H21 -2.81 -3.55 4.60; H22 -2.48 -2.13 5.63; H23 -1.15 -3.20 5.14; C24 -3.20 -1.32 3.05; H25 -3.03 -0.62 2.21; H26 -3.70 -0.73 3.83; H27 -3.88 -2.13 2.74; C28 1.54 -3.33 2.98; H29 2.46 -3.92 2.83; H30 1.36 -3.18 4.05; H31 0.69 -3.92 2.57; N32 1.57 -2.05 2.25; C33 2.29 -1.06 2.78; C34 3.35 -1.29 3.81; H35 2.97 -1.06 4.82; H36 4.21 -0.64 3.63; H37 3.69 -2.33 3.80; N38 1.94 0.21 2.42; C39 2.63 1.32 3.09; H40 2.50 1.27 4.19; H41 3.70 1.34 2.85; H42 2.20 2.26 2.73; Sc(s) 1.81 0.68 -0.11; Al(s) -0.43 2.58 0.58; Al(s) -0.95 -0.30 -0.19; Sc(s) -2.59 4.51 -0.17; Al(s) 1.23 -2.20 0.22"}}, "notes": ["Whatever has over nine atoms other than H is in a wider cell than the rest. Each energy is taken against its own cell's clean slab.", "In RPBE the reactant lies above the free molecule at this structure, so that method's rates here mean little.", "No barrier was sought between the gas and its adsorbed state."], "run_times": ["a search for a fragment's poses with the learned potential PET-MAD (154 atoms): 1,501 s on 16 vCPUs (AMD EPYC).", "a search for a step's saddles with the learned potential PET-MAD (154 atoms): 1,668 s on 16 vCPUs (Intel Xeon).", "rev-vdW-DF2 search for a saddle and its ends in our DFT code, with the learned potential PET-MAD choosing the steps, 2 runs (154 atoms): 977 to 1,504 s each on 16 vCPUs (AMD EPYC, Intel Xeon).", "rev-vdW-DF2 relaxation of a slab in our DFT code (112 atoms): 53 s on 16 vCPUs (AMD EPYC).", "rev-vdW-DF2 single point on a slab in our DFT code, with a search for lower electronic states, 3 runs (112 to 154 atoms): 30 to 324 s each on 16 vCPUs (AMD EPYC).", "r²SCAN+rVV10 single point on a slab in our DFT code, with a search for lower electronic states, 2 runs (112 to 154 atoms): 126 to 190 s each on 16 vCPUs (AMD EPYC, Intel Xeon).", "optB88-vdW single point on a slab in our DFT code, with a search for lower electronic states, 2 runs (112 to 154 atoms): 38 to 43 s each on 16 vCPUs (AMD EPYC).", "RPBE single point on a slab in our DFT code, with a search for lower electronic states, 2 runs (112 to 154 atoms): 31 to 35 s each on 16 vCPUs (AMD EPYC).", "searches for saddles and their ends with a learned potential, and not DFT (154 atoms): 14 s on one shared H100.", "rev-vdW-DF2 force constants of an adsorbate by finite differences in our DFT code, 7 runs (154 atoms): 803 to 1,327 s each on 16 vCPUs (AMD EPYC, Intel Xeon)."]}